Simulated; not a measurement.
{"fragment": "MoO(HCl)(NH2)", "formula": "MoH3NOCl", "face": "β-Mo₂N(001)", "about": "Part of a network of reactions for the thermal atomic layer deposition of Mo2N on itself. The slab was cut from the crystal at rev-vdW-DF2's lattice (a = 4.244, c = 7.987 Å), and is 10.3 Å thick, with its lowest 67% of atoms held and Mo and N outermost. In rev-vdW-DF2 it had the lowest surface energy of 12 endings with the film's own formula, of 8 low-index faces that aren't polar, each in its smallest cell. In rev-vdW-DF2's tests of this slab with Cl, CO and an adatom, a finer k-mesh than the energies' moved an energy of adsorption by up to 0.03 eV (1.3%), a wider cell (where the site was the same) by 0.01 eV (0.4%), and more held layers by 0.01 eV (0.6%), where the percentages are of those energies' mean size. In rev-vdW-DF2 3.5% of the bulk crystal's phonon modes are imaginary, down to 125i cm⁻¹, so it may distort, though this slab didn't. By that functional's static energies this ending would take up more N wherever the film is stable, so a lone fragment here binds to a face that would probably be partly covered. Vibrations are taken on a rigid slab, so by the reduced mass the stretch of a bond to one of its N, other than H's, can be a quarter or more too low. The film is taken to be this form of the crystal, though it may grow in another, or be amorphous.", "method": "Plane-wave PAW DFT. rev-vdW-DF2 made the structures and vibrations, from starts that learned potentials proposed, and r²SCAN+rVV10, optB88-vdW and RPBE are single points on those structures. optB88-vdW is close kin to rev-vdW-DF2, so their agreement shows little, and RPBE has no dispersion, so it binds large fragments too weakly. A star marks what is adsorbed. Each fragment is alone in its cell on a clean face, where a film that grows is crowded and rough. Energies are electronic, with no zero-point energy unless they say so. The slab is Mo72N36, with its lowest 72 atoms held, in a cell of 1.08 nm² by 27.5 Å, with a dipole correction. Its k-mesh is 2×2 shifted for structures and 3×3 shifted for energies, which are extrapolated from a Gaussian smearing of 0.2 eV. Each energy had a search for lower electronic states. rev-vdW-DF2's also tested for a magnet, and the other methods have spin only where it found one. Free molecules and solids were relaxed in rev-vdW-DF2 too, in cells and meshes of their own, and each method has one cutoff for them and the slab. Atoms count as bonded within 1.22 times the sum of their covalent radii plus 0.1 Å, and hollows of different stacking aren't told apart. Wavenumbers are with the slab held still, so by the reduced mass the stretch of a bond to one of its atoms is too low, by up to about half where that atom is much the lighter.", "search": "The learned potential PET-MAD relaxed 112 starts, which were made by docking it at random sites. It then tried 64 changes to the lowest. Another learned potential relaxed 144 more starts. DFT relaxed 5 of the proposed structures.", "known_errors": ["Against 9 binding energies of H, O and small molecules on Ru, Rh and Ir, derived from measurements, the mean absolute error was 0.33 eV (29% of the mean size) in rev-vdW-DF2, 0.49 (43%) in r²SCAN+rVV10, 0.33 (29%) in optB88-vdW and 0.29 (25%) in RPBE. In rev-vdW-DF2, all of them were too strong. RPBE's error is mostly that of NH₃ and two alkanes, which it binds too weakly or not at all. In rev-vdW-DF2, 7 differences between them of over 0.2 eV (0.61 on average) were 25% off, and 100% had the right sign. So rev-vdW-DF2 missed our pass mark (0.2 eV and 25%, with differences under 50% off and 85% right in sign). Trends between faces are barely tested. No measured case had a halogen, a precursor or a large ligand, or was on Mo or a compound.", "In all 26 whole reactions that were checked against tabulated enthalpies (of metal halides, carbonyls and RuO₄), all four methods put the way from the gaseous precursor to the film too far uphill, by a mean 1.6 to 1.9 eV a molecule (47% to 57% of the mean size). Their spread doesn't show this error, and how it's shared among the steps is unknown.", "A random 75 early fragments were searched again, about three times as hard and from another seed. In rev-vdW-DF2 that found a state over 0.1 eV lower (3% of a mean formation energy) in 6 of them, by at most 0.8 eV. The larger ones among them had had about 50 to 65 starts on PET-MAD, where later ones have 112."], "first_starts_that_became_something_else_on_PET-MAD": {"MoO(NH2)Cl* + H*": 71, "MoHO(NH2)Cl*": 7, "Mo(NH2)(OH)Cl*": 7, "Mo(NH2)(OH)* + Cl*": 6, "others": 17}, "formation_energy_eV": {"reaction": "Mo(solid) + HCl(g) + NH3(g) + H2O(g) → MoO(HCl)(NH2)* + 1.5 H2(g)", "rev-vdW-DF2": -1.48, "r²SCAN+rVV10": -1.57, "optB88-vdW": -1.68, "RPBE": -0.18, "range": "1.50 eV, 122% of their mean size (0.20 eV without RPBE)", "signs": "agree"}, "in_rev-vdW-DF2": {"bonded": "Mo to 4 Mo; N to 1 Mo; O to 1 Mo", "bonds_to_the_slab_Å": {"Mo1–Mo(s)": [2.71, 2.73, 2.73, 3.03], "N4–Mo(s)": [2.17], "O7–Mo(s)": [2.04]}, "own_bonds_Å": {"Mo1–Cl2": 2.48, "Cl2–H3": 1.34, "Mo1–N4": 2.11, "N4–H5": 1.03, "N4–H6": 1.03, "Mo1–O7": 1.8}, "bader_charge_e": -0.56, "bader_charges_e": {"Mo1": 0.99, "Cl2": -0.32, "H3": 0.21, "N4": -1.17, "H5": 0.34, "H6": 0.35, "O7": -0.95}, "work_function_eV": {"clean": 4.15, "with_it": 3.55}, "d_band_centre_of_the_bonded_atoms_when_clean_eV": -0.3, "largest_move_of_a_slab_atom_Å": 0.17, "wavenumbers_cm-1": "38 64 102 119 167 183 224 245 353 380 403 493 587 628 703 740 748 1486 2184 3286 3383", "poses_and_their_eV_above_it_on_the_structures_mesh": [["Mo to 4 Mo; N to 1 Mo; O to 1 Mo", 0.0], ["Mo to 3 Mo and 1 N; N to 1 Mo; O to 1 Mo", 0.04]], "structure_Å": "Mo1 0.00 0.00 1.65; Cl2 0.73 1.92 3.04; H3 1.85 1.65 3.74; N4 1.83 -1.00 1.99; H5 2.71 -0.54 2.26; H6 1.70 -1.82 2.60; O7 -1.31 -1.22 1.74; Mo(s) -1.36 -1.35 -0.30; Mo(s) 1.66 1.61 -0.31; Mo(s) -1.17 1.63 -0.18; Mo(s) 1.61 -1.26 -0.15"}, "doubts": ["Some of these results are doubtful; see the notes after them."], "notes_on_the_results": {"doubts": ["In DFT 3 of its 5 starts didn't stay whole, and the lowest of those became Mo(NH2)(OH)Cl*, so this minimum may be a high and short-lived one, whose energy is no guide to how strongly the face binds it."]}, "run_times": ["a search for a fragment's poses with the learned potential PET-MAD (115 atoms): 2,070 s on 16 vCPUs (Intel Xeon).", "relaxations with a learned potential, and not DFT (115 atoms): 15 s on one shared H100.", "rev-vdW-DF2 relaxation of a slab, 6 runs (108 to 115 atoms): 56 to 621 s each on 16 vCPUs (AMD EPYC, Intel Xeon).", "rev-vdW-DF2 single point on a slab, with a search for lower electronic states, 4 runs (108 to 115 atoms): 31 to 1,487 s each on 16 vCPUs (AMD EPYC, Intel Xeon).", "r²SCAN+rVV10 single point on a slab, with a search for lower electronic states, 2 runs (108 to 115 atoms): 227 to 637 s each on 16 vCPUs (AMD EPYC, Intel Xeon).", "optB88-vdW single point on a slab, with a search for lower electronic states, 2 runs (108 to 115 atoms): 76 to 95 s each on 16 vCPUs (AMD EPYC, Intel Xeon).", "RPBE single point on a slab, with a search for lower electronic states, 2 runs (108 to 115 atoms): 73 to 122 s each on 16 vCPUs (AMD EPYC, Intel Xeon).", "rev-vdW-DF2 force constants of an adsorbate by finite differences in the DFT code, 2 runs (115 atoms): 431 to 484 s each on 16 vCPUs (AMD EPYC)."]}